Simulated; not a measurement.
{"formula": "CsLaSe4", "space_group": "P4/nbm", "property": "relaxed structure and formation energy", "method": {"name": "r²SCAN+rVV10", "program": "dft"}, "notes": ["A learned potential took the relaxation's first steps, and DFT finished it. No distortion of lower symmetry was looked for, except any that an order of spins or orbitals brings, so the crystal may be unstable against one.", "The hull is built from a list of measured and predicted phases of these elements, in the same method. Most of those were relaxed by a learned potential and then loosely by DFT, which in a few left the potential's cell as it was.", "The formation energy is relative to bcc Cs, double hcp La and trigonal Se.", "Our list of phases has no other structure of this formula, so none was compared.", "The gap in r²SCAN+rVV10 is typically 20 to 30% too narrow, by our tests."], "values": {"formation_energy_eV_per_atom": -1.44, "energy_above_hull_meV_per_atom": 11, "cohesive_energy_eV_per_atom": 4.08, "band_gap_eV": 1.14, "gap_is_direct": false, "least_direct_gap_eV": 1.68, "density_g_per_cm3": 5.17, "volume_Å3_per_atom": 31.44, "magnetic_order": "none", "dimensions_of_bonding": 3, "is_polar": false, "nearest_neighbours_Å": {"Se–Se": 2.39, "La–Se": 3.11, "Cs–Se": 3.7}, "neighbours": {"Cs": "8 Se at 3.70 Å", "La": "8 Se at 3.11 Å [LaSe₈ square antiprism]", "Se": "1 Se at 2.39 Å, 2 La at 3.11 Å and 2 Cs at 3.70 Å"}, "lowest_mixture_of_other_formulas": [{"formula": "LaSe2", "space_group": "P2_1/c", "share_of_atoms": 0.5, "formation_energy_eV_per_atom": -2.043, "structure_is_from": "the Materials Project"}, {"formula": "Cs2Se5", "space_group": "P2_12_12_1", "share_of_atoms": 0.292, "formation_energy_eV_per_atom": -0.75, "structure_is_from": "the Materials Project"}, {"formula": "Cs2Se3", "space_group": "Cmc2_1", "share_of_atoms": 0.208, "formation_energy_eV_per_atom": -1.013, "structure_is_from": "the Materials Project"}], "energy_above_that_mixture_meV_per_atom": 11}, "structure": {"origin_choice": 2, "cell": {"a": 6.46, "c": 9.04}, "sites": [["Cs", "2a", 0.25, 0.25, 0], ["La", "2b", 0.25, 0.25, 0.5], ["Se", "8m", 0.119, 0.881, 0.2994]], "relaxed_in": "r²SCAN+rVV10", "before_relaxation": {"source": "a guess, made by putting other elements into a structure that a learned potential had relaxed, and scaling its cell", "space_group": "P4/nbm", "origin_choice": 2, "cell": {"a": 6.425, "c": 9.321}, "sites": [["Cs", "2a", 0.25, 0.25, 0], ["La", "2b", 0.25, 0.25, 0.5], ["Se", "8m", 0.1173, 0.8827, 0.3004]]}}, "notes_on_the_results": {"notes": ["Through its 8 Se, La shares edges with 4 La. That count leaves out Cs.", "No moments survive from a start with parallel spins.", "The band gap is indirect, from Γ to a point near k = (0.28, 0.28, 0). The least direct gap lies at a point near k = (0.27, 0.27, 0.07). Here k is in the reciprocal axes of the conventional cell."], "on_the_method": {"known_error": "On compounds with a large volume per atom in our tests, it missed measured formation enthalpies by 0.06 eV per atom and volumes by 1.7% on average. Its competing phases and elements may have used any of our builds. Put on one zero, their energies agreed within 0.13 meV per atom in nine of ten, but about one magnetic run in fifty ended in another state."}}, "run_times": {"relaxation_and_ground_state": ["The learned potential PET-MAD, first guess at the structure, which DFT may not use (12 atoms): 15 s on 4 vCPUs (AMD EPYC).", "r²SCAN+rVV10 single point, 2 runs (12 atoms): 12 s (36 k-points, spin-polarised) and 14 s (96 k-points) on 4 vCPUs.", "r²SCAN+rVV10 relaxation (12 atoms, 36 k-points, 5 steps): 16 s on 4 vCPUs (AMD EPYC).", "r²SCAN+rVV10 single point with band energies (12 atoms, 36 k-points, bands at 43 k-points): 9 s on 16 vCPUs (Intel Xeon).", "r²SCAN+rVV10 single point with band energies, 2 runs (12 atoms, 36 k-points): 16 s (bands at 26 k-points) and 22 s (bands at 22 k-points) on 4 vCPUs (Intel Xeon).", "Together these used 8.7 vCPU-minutes."]}}